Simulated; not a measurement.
{"formula": "CsSmSe4", "space_group": "P4/nbm", "property": "band gap", "method": {"name": "HSE06, without phonons or spin–orbit coupling", "program": "our DFT code", "known_error": "In our tests on six semiconductors with 4f electrons in the core, HSE06's gap was narrower than the measured one, mostly an edge of absorption, by 0.35 eV on average and by up to 0.6."}, "notes": ["HSE06's band edges were sought on its k-mesh, at points where the ground state's bands lie at or near their edges, and where its own levels pointed to a narrower gap. So a place that symmetry doesn't fix is usually taken from those bands, and is only rough.", "Real 4f levels can lie within the gap, and absorb light below it.", "Coordinates of k are in the reciprocal axes of the conventional cell.", "The remaining notes are on the crystal's structure and ground state.", "Sm is calculated as trivalent, with its 4f electrons held in the core, so their moment and levels are left out. Its PAW file is pslibrary's, regenerated with an added f projector that was set by agreement with VASP.", "Sm's empty 4f level may really lie below the conduction band, and narrow the gap."], "structure": {"origin_choice": 2, "cell": {"a": 6.332, "c": 8.951}, "sites": [["Cs", "2a", 0.25, 0.25, 0], ["Sm", "2b", 0.25, 0.25, 0.5], ["Se", "8m", 0.1161, 0.8839, 0.3056]], "relaxed_in": "r²SCAN+rVV10", "starting_structure": "a calculated one from the Alexandria database"}, "values": {"band_gap_eV": 1.31, "gap_type": "indirect", "valence_top_at": "Γ", "conduction_bottom_at": "near k = (0.28, 0.28, 0.01)", "least_direct_gap_eV": 1.98, "least_direct_gap_at": "Γ"}, "ground_state": {"method": "r²SCAN+rVV10", "program": "our DFT code", "energy_above_hull_meV_per_atom": 0, "band_gap_eV": 0.81, "magnetic_order_without_4f_moments": "none"}, "run_times": {"this_property": ["Our DFT code, HSE06 single point with band energies (12 atoms, 75 k-points, bands at 6 k-points): 2.5 min on 16 vCPUs (AMD EPYC)."]}}